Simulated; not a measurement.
{"series": "MoHCp2* → MoCp2* + H* (Cp is cyclopentadienyl, C5H5), on the clean faces of conductors", "what_changes": "the face", "about": "These values are gathered from the members' own records, and the series may have further members that aren't given here. A pair of members is compared in the methods that have both. The methods disagree on it if two put it in opposite orders, each by more than any stated margin, and it's otherwise too close to tell if one is within that margin. Signs are counted likewise. A percentage is null where the mean size is within the margin. Agreement between methods doesn't show that they're right.", "quantities": [{"quantity": "the reaction's energy, in eV", "methods_and_checks": ["Plane-wave PAW DFT. rev-vdW-DF2 made the structures and vibrations, from starts that learned potentials proposed, and r²SCAN+rVV10, optB88-vdW and RPBE are single points on those structures. optB88-vdW is close kin to rev-vdW-DF2, so their agreement shows little, and RPBE has no dispersion, so it binds large fragments too weakly. A star marks what is adsorbed. Each fragment is alone in its cell on a clean face, where a film that grows is crowded and rough. Energies are electronic, with no zero-point energy unless they say so. Against 9 binding energies of H, O and small molecules on Ru, Rh and Ir, derived from measurements, the mean absolute error was 0.33 eV (29% of the mean size) in rev-vdW-DF2, 0.49 (43%) in r²SCAN+rVV10, 0.33 (29%) in optB88-vdW and 0.29 (25%) in RPBE. In rev-vdW-DF2, all of them were too strong. RPBE's error is mostly that of NH₃ and two alkanes, which it binds too weakly or not at all. In rev-vdW-DF2, 7 differences between them of over 0.2 eV (0.61 on average) were 25% off, and 100% had the right sign. So rev-vdW-DF2 missed our pass mark (0.2 eV and 25%, with differences under 50% off and 85% right in sign). Trends between faces are barely tested. No measured case had a halogen, a precursor or a large ligand, or was on Mo or a compound. In all 26 whole reactions that were checked against tabulated enthalpies (of metal halides, carbonyls and RuO₄), all four methods put the way from the gaseous precursor to the film too far uphill, by a mean 1.6 to 1.9 eV a molecule (47% to 57% of the mean size). Their spread doesn't show this error, and how it's shared among the steps is unknown."], "members": [{"member": "Mo(110)", "note": "MoHCp2* has a ring that lies on the slab, and holds its Mo by only one carbon, so it's well on the way to splitting. MoCp2* has a ring that lies on the slab, and holds its Mo by only one carbon, so it's well on the way to splitting.", "rev-vdW-DF2": -0.12, "r²SCAN+rVV10": -0.17, "optB88-vdW": -0.11, "RPBE": -0.11}, {"member": "Mo(111)", "note": "MoHCp2* has a ring that lies on the slab, and holds its Mo by only one carbon, so it's well on the way to splitting. MoCp2* has a ring that lies on the slab, and holds its Mo by only one carbon, so it's well on the way to splitting.", "rev-vdW-DF2": -0.16, "r²SCAN+rVV10": -0.16, "optB88-vdW": -0.06, "RPBE": 0.0}, {"member": "Mo(321)", "note": "MoHCp2* has a ring that lies on the slab, and holds its Mo by only one carbon, so it's well on the way to splitting. MoCp2* has a ring that lies on the slab, and holds its Mo by only one carbon, so it's well on the way to splitting.", "rev-vdW-DF2": -0.3, "r²SCAN+rVV10": -0.4, "optB88-vdW": -0.3, "RPBE": -0.33}, {"member": "Mo₃Si(110)", "note": "MoCp2* has a ring that lies on the slab, and holds its Mo by only one carbon, so it's well on the way to splitting.", "r²SCAN+rVV10": 0.08, "optB88-vdW": 0.19, "RPBE": 0.37}, {"member": "Mo₅Si₃(110)", "rev-vdW-DF2": -0.55, "r²SCAN+rVV10": -0.57, "optB88-vdW": -0.58, "RPBE": -0.53}, {"member": "hexagonal MoSi₂(10-11)", "note": "MoHCp2* moves an atom of the slab by 0.9 Å, so it doesn't simply lie on the face as that was cut. MoCp2* moves an atom of the slab by 0.86 Å, so it doesn't simply lie on the face as that was cut.", "rev-vdW-DF2": -0.78, "r²SCAN+rVV10": -0.81, "optB88-vdW": -0.78, "RPBE": -0.72}, {"member": "tetragonal MoSi₂(110)", "rev-vdW-DF2": 0.02, "r²SCAN+rVV10": 0.0, "optB88-vdW": 0.07}, {"member": "tetragonal MoSi₂(112)", "rev-vdW-DF2": -0.37, "r²SCAN+rVV10": -0.46, "optB88-vdW": -0.42, "RPBE": -0.48}, {"member": "β-Mo₂N(001)", "note": "MoHCp2* has a ring that lies on the slab, and holds its Mo by only one carbon, so it's well on the way to splitting. MoCp2* has a ring that lies on the slab, and holds its Mo by only one carbon, so it's well on the way to splitting.", "rev-vdW-DF2": -0.16, "r²SCAN+rVV10": -0.17, "optB88-vdW": -0.14, "RPBE": -0.24}]}, {"quantity": "the barrier, as the rise from the reactants to the highest of them, the top and the products, in eV", "methods_and_checks": ["Plane-wave PAW DFT. rev-vdW-DF2 made the structures and vibrations, from starts that learned potentials proposed, and r²SCAN+rVV10, optB88-vdW and RPBE are single points on those structures. optB88-vdW is close kin to rev-vdW-DF2, so their agreement shows little, and RPBE has no dispersion, so it binds large fragments too weakly. A star marks what is adsorbed. Each fragment is alone in its cell on a clean face, where a film that grows is crowded and rough. Energies are electronic, with no zero-point energy unless they say so. Against 15 barriers of small molecules on Ru, Rh, Ir and NiAl, derived from measurements (three are those of functionals that match molecular beams, one of them RPBE), the mean absolute error was 0.41 eV (46% of the mean size) in rev-vdW-DF2, 0.50 (55%) in r²SCAN+rVV10, 0.35 (39%) in optB88-vdW and 0.16 (18%) in RPBE. On average rev-vdW-DF2 put the 7 from the gas 0.56 eV (77%) too low, the 5 splittings on the surface 0.29 eV (31%) too low and the 3 recombinations 0.28 eV (22%) too high. In rev-vdW-DF2, 29 differences between them of over 0.2 eV (0.87 on average) were 58% off, and 86% had the right sign. So rev-vdW-DF2 missed our pass mark (0.2 eV and 25%, with differences under 50% off and 85% right in sign). RPBE met it. Trends between faces are barely tested. No measured case had a halogen, a precursor or a large ligand, or was on Mo or a silicide. In all 26 whole reactions that were checked against tabulated enthalpies (of metal halides, carbonyls and RuO₄), all four methods put the way from the gaseous precursor to the film too far uphill, by a mean 1.6 to 1.9 eV a molecule (47% to 57% of the mean size). Their spread doesn't show this error, and how it's shared among the steps is unknown."]}]}